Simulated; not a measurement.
{"formula": "Mn4NiAl5", "space_group": "P4/mmm", "property": "relaxed structure and formation energy", "method": {"name": "r²SCAN", "program": "dft", "known_error": "On magnetic metals in our tests, it missed measured formation enthalpies by 0.08 eV per atom and volumes by 2% on average. Its competing phases and elements may have used any of our builds. Put on one zero, their energies agreed within 0.13 meV per atom in nine of ten, but about one magnetic run in fifty ended in another state."}, "notes": ["A learned potential took the relaxation's first steps, and DFT finished it. No distortion of lower symmetry was looked for, except any that an order of spins or orbitals brings, so the crystal may be unstable against one.", "The hull is built from a list of measured and predicted phases of these elements, in the same method. Most of those were relaxed by a learned potential and then loosely by DFT, which in a few left the potential's cell as it was.", "In our tests the cohesive energies of 22 transition metals missed by 0.4 eV per atom on average, and a compound carries its elements' errors in proportion.", "The states at the Fermi level are averaged over about 0.1 eV.", "A label such as Mn1 counts that element's sites, in the structure's order.", "The formation energy is relative to antiferromagnetic δ-Mn (lower in r²SCAN than its usual form), ferromagnetic fcc Ni and fcc Al.", "Our list of phases has no other structure of this formula, so none was compared.", "r²SCAN can give a metal moments that are too large, or that the real one lacks, and can choose the wrong order.", "r²SCAN's large moments on Mn made several metals' volumes over 5% too large in our tests."], "structure": {"cell": {"a": 2.789, "c": 17.241}, "sites": [["Mn", "2g", 0, 0, 0.1899], ["Mn", "2g", 0, 0, 0.3968], ["Ni", "1a", 0, 0, 0], ["Al", "1d", 0.5, 0.5, 0.5], ["Al", "2h", 0.5, 0.5, 0.0868], ["Al", "2h", 0.5, 0.5, 0.2935]], "relaxed_in": "r²SCAN", "before_relaxation": {"source": "a guess, made by putting other elements into another crystal's structure, and relaxing or resizing it with learned potentials", "space_group": "P4/mmm", "cell": {"a": 2.761, "c": 17.137}, "sites": [["Mn", "2g", 0, 0, 0.1891], ["Mn", "2g", 0, 0, 0.3959], ["Ni", "1a", 0, 0, 0], ["Al", "1d", 0.5, 0.5, 0.5], ["Al", "2h", 0.5, 0.5, 0.0877], ["Al", "2h", 0.5, 0.5, 0.292]]}}, "values": {"formation_energy_eV_per_atom": -0.39, "energy_above_hull_meV_per_atom": 5, "cohesive_energy_eV_per_atom": 3.94, "band_gap_eV": 0.0, "states_at_fermi_level_per_eV_per_atom": 0.38, "unenhanced_sommerfeld_coefficient_mJ_per_K2_per_mol_of_atoms": 0.91, "density_g_per_cm3": 5.12, "volume_Å3_per_atom": 13.41, "magnetic_order": "antiferromagnetic", "kind_of_order_is_decided_in_this_method": true, "net_moment_μB_per_formula_unit": 0.0, "dimensions_of_bonding": 3, "is_polar": false, "nearest_neighbours_Å": {"Ni–Al": 2.48, "Mn–Al": 2.65}, "neighbours": {"Mn1": "8 Al (4 at 2.65 and 4 at 2.66 Å) and 4 Mn at 2.79 Å [cuboctahedron]", "Mn2": "8 Al at 2.66 Å and 4 Mn at 2.79 Å [cuboctahedron]", "Ni": "8 Al at 2.48 Å and 4 Ni at 2.79 Å [distorted cuboctahedron]", "Al1": "8 Mn at 2.66 Å and 4 Al at 2.79 Å [cuboctahedron]", "Al2": "4 Ni at 2.48 Å, 4 Mn at 2.65 Å and 4 Al at 2.79 Å", "Al3": "8 Mn at 2.66 Å and 4 Al at 2.79 Å [cuboctahedron]"}, "shortest_distances_of_other_pairs_Å": {"Mn–Ni": 3.27}, "lowest_mixture_of_other_formulas": [{"formula": "MnAl", "space_group": "P4/mmm", "share_of_atoms": 0.8, "formation_energy_eV_per_atom": -0.324, "structure_is_from": "the Materials Project"}, {"formula": "NiAl", "space_group": "Pm-3m", "share_of_atoms": 0.2, "formation_energy_eV_per_atom": -0.676, "structure_is_from": "the Materials Project"}], "energy_above_that_mixture_meV_per_atom": 5}, "measured": ["Measured on Ni0.2Mn0.8Al (alloy, Pm-3m): saturation moment per atom 0.62 μB (4 K, vibrating sample magnetometry)."], "notes_on_the_results": {"notes": ["The relaxed crystal is itself among the listed phases, one built by analogy with a form of Mn₄CuAl₅."]}, "run_times": {"relaxation_and_ground_state": ["The learned potential PET-OMat, first guess at the structure, which DFT may not use (10 atoms): 9 s on 4 vCPUs (AMD EPYC).", "r²SCAN single point, 11 runs (10 atoms): from 7 s (392 k-points, light settings) to 31 s (676 k-points, spin-polarised) on 4 vCPUs (AMD EPYC), summing to 3.1 min.", "r²SCAN single point, 20 runs (20 atoms, spin-polarised): from 8 s to 17 s (both of those: 200 k-points, light settings) on 16 vCPUs (AMD EPYC), summing to 4.0 min.", "r²SCAN relaxation, 3 runs (spin-polarised): from 12 s (10 atoms, 392 k-points, 5 steps) to 23 s (20 atoms, 196 k-points, 6 steps) on 16 vCPUs (AMD EPYC), summing to 53 s.", "r²SCAN single point (20 atoms, 200 k-points, spin-polarised, light settings): 20 s on 16 vCPUs (AMD EPYC).", "r²SCAN relaxation, 2 runs (20 atoms, spin-polarised): 40 s (243 k-points, 3 steps) and 1.8 min (200 k-points, 8 steps) on 16 vCPUs (AMD EPYC).", "r²SCAN single point with band energies (20 atoms, 338 k-points, bands at 134 k-points, spin-polarised): 39 s on 16 vCPUs (AMD EPYC).", "Together these used 2.4 vCPU-hours."]}}